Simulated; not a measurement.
{"formula": "Ba8V7O22", "space_group": "C2/m", "property": "magnetic ordering temperature, exchange couplings and magnons", "method": {"name": "r²SCAN+U (U = 1 eV on V) fit to collinear orders' energies, with a classical Monte Carlo", "program": "The DFT code and UppASD 6.0.2", "known_error": "On oxides and fluorides with a U it was mostly too low, and came within a quarter of the measured ordering temperature for 7 of 9 in our first test but only 1 of 11 in a second, where it gave 0.1 to 2 times the measured one, and it was far too high for a ferromagnetic iodide."}, "notes": ["These values belong to the calculated collinear order, which may well not be the real one, and another order would have others.", "The model leaves out anisotropy, which can hold a collinear order against a small gain.", "The Curie–Weiss temperature is much rougher than an ordering temperature, and can have the wrong sign where couplings compete.", "A coupling's neighbours are the number of such pairs that an atom of its first site has, on average.", "With a U the couplings and magnons may still be too strong. Classical spins order too low, which can hide that in the temperature.", "An element's sites are numbered as they come in the structure.", "The remaining notes are on the crystal's structure and ground state.", "In our tests on oxides, the gap in r²SCAN with a U missed measured ones by 0.5 eV on average, and was about as often too wide as too narrow.", "r²SCAN+U can choose the wrong magnetic order, or give one to a crystal that really has none.", "With a U, an order of the d orbitals can distort a crystal far more than it really does."], "caution": "Some of these results are doubtful; see the notes after them.", "structure": {"cell": {"a": 10.033, "b": 5.775, "c": 19.442, "beta": 100.34}, "sites": [["Ba", "4i", 0.1198, 0, 0.3157], ["Ba", "4i", 0.1808, 0, 0.5435], ["Ba", "4i", 0.3171, 0, 0.9526], ["Ba", "4i", 0.3911, 0, 0.1674], ["V", "2a", 0, 0, 0], ["V", "4i", 0.046, 0, 0.1339], ["V", "4i", 0.2549, 0, 0.7679], ["V", "4i", 0.4626, 0, 0.3963], ["O", "4i", 0.0991, 0, 0.7997], ["O", "4i", 0.1714, 0, 0.0615], ["O", "4i", 0.2559, 0, 0.68], ["O", "4i", 0.3174, 0, 0.4317], ["O", "4i", 0.4114, 0, 0.3083], ["O", "8j", 0.0532, 0.2258, 0.934], ["O", "8j", 0.0545, 0.2561, 0.4241], ["O", "8j", 0.1495, 0.2509, 0.1921]], "relaxed_in": "r²SCAN+U (U = 1 eV on V)", "starting_structure": "a measured one from the Crystallography Open Database"}, "values": {"curie_temperature_K": null, "mean_field_temperature_K": null, "curie_weiss_temperature_K": 177, "model_keeps_the_order": false, "magnon_bandwidth_meV": null, "mean_spins_with_what_they_induce_μB": {"V1": 1.0, "V2": 2.0, "V3": 1.0}, "chief_couplings": [{"pair": "V1–V2", "distance_Å": 2.56, "neighbours": 2, "J_meV": 16.1}, {"pair": "V1–V2", "distance_Å": 6.33, "neighbours": 4, "J_meV": 0.42}, {"pair": "V1–V2", "distance_Å": 6.33, "neighbours": 8, "J_meV": -0.4}, {"pair": "V2–V3", "distance_Å": 3.82, "neighbours": 2, "J_meV": 27.1}, {"pair": "V2–V3", "distance_Å": 3.85, "neighbours": 1, "J_meV": 2.4}, {"pair": "V2–V2", "distance_Å": 5.12, "neighbours": 1, "J_meV": -2.9}, {"pair": "V2–V2", "distance_Å": 5.79, "neighbours": 4, "J_meV": -0.8}, {"pair": "V1–V3", "distance_Å": 5.55, "neighbours": 4, "J_meV": 1.0}, {"pair": "V1–V3", "distance_Å": 5.57, "neighbours": 2, "J_meV": -0.9}, {"pair": "V1–V1", "distance_Å": 5.78, "neighbours": 2, "J_meV": -5.0}, {"pair": "V1–V1", "distance_Å": 5.78, "neighbours": 4, "J_meV": 0.9}, {"pair": "V3–V3", "distance_Å": 5.78, "neighbours": 2, "J_meV": -4.9}, {"pair": "V3–V3", "distance_Å": 5.78, "neighbours": 4, "J_meV": 0.3}, {"pair": "V3–V3", "distance_Å": 10.75, "neighbours": 1, "J_meV": -2.0}]}, "ground_state": {"method": "r²SCAN+U", "program": "dft", "energy_above_hull_meV_per_atom": 0, "magnetic_order": "ferromagnetic", "kind_of_order_is_decided_in_this_method": false}, "notes_on_the_results": {"notes": ["The couplings are from the energies of collinear orders, with the relaxed crystal held. 23 runs were made, in cells of up to 148 atoms, of which 1 is left out, for moments that changed their sizes or directions. The k-meshes have 10 to 20 points.", "They are fitted to E = −Σ J e·e over pairs of unit vectors, so a positive J favours parallel spins. There are 16 couplings, out to 10.8 Å, which take in those of longer bonds. Of the couplings, 1 is too small to tell from none, and taken as none. The fit has no separate term for 2 bonds within that reach. The fit misses the energies by 0.25 meV per spin, where those energies span 58 meV per spin.", "All of one atom's couplings add up to: V1 +26.5, V2 +65.9, V3 +47.4 meV.", "Cooled in UppASD, the model ends in another collinear order, 0.82 meV per spin below this order. That gain is 3.1% of the cooled state's energy. In that state the V3–V3 pairs at 10.75 Å that are parallel in this order have a mean cosine of −1.00.", "In a classical Monte Carlo (UppASD) the cooled state orders at 62 K, against 213 K in mean field. Since that state isn't the collinear order that was calculated, neither of its temperatures is given as a value. The order's stiffness depends on distant couplings, which stand in for all longer ones, so the Monte Carlo's figure is rough.", "With the same couplings, quantum spins that all had one S would have mean-field and Curie–Weiss temperatures (S + 1)/S times as large as these classical ones. But the model's moments differ in size, and if the real spins do too, no such factor holds.", "The remaining notes are on the crystal's structure and ground state.", "The crystal's relaxation began in space group R-3m with 37 atoms in the primitive cell, and didn't keep that symmetry.", "The lowest calculated mixture of competing phases rests on the fitted energy of V, with which that metal's compounds are usually off by 0.1 eV for each of its atoms, and seldom by over 0.3. Alloys and other metal-rich compounds of V are left out in r²SCAN+U, and one of them might lower the mixture."]}, "run_times": {"this_property": ["r²SCAN+U single point, 9 runs (74 atoms, 20 k-points, spin-polarised): 1.9 to 7.2 min each on 16 vCPUs (AMD EPYC), summing to 41 min.", "r²SCAN+U single point, 14 runs (spin-polarised): from 5.8 min to 24 min (both of those: 148 atoms, 10 k-points) on 32 vCPUs, summing to 3.0 h.", "r²SCAN+U single point, with its SCF unconverged (74 atoms, 20 k-points, spin-polarised): 8.0 min on 16 vCPUs (AMD EPYC).", "UppASD, classical Heisenberg Monte Carlo temperature scan with the model's ground state (10 spins and 82 couplings per cell, supercells of some thousands of spins): 32 s on 16 vCPUs (AMD EPYC).", "Together these used 108 vCPU-hours."]}}